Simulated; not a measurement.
{"formula": "Mg3CoPt12", "space_group": "P4/mmm", "property": "magnetic ground state among collinear orders", "method": {"name": "r²SCAN", "program": "dft", "known_error": "On metals of V to Ni other than oxides and halides in our tests, it told rightly whether a magnet has a net moment or is an antiferromagnet in 82 of 96, made strong magnets' net moments 14% too large on average, and gave moments to 13 of 22 that have no magnetic order. Its competing phases and elements may have used any of our builds. Put on one zero, their energies agreed within 0.13 meV per atom in nine of ten, but about one magnetic run in fifty ended in another state."}, "notes": ["The moments are spins alone, and a site's is that within a sphere whose radius is about 0.4 of its atom's shortest bond.", "The values with spin–orbit coupling rest on a further run, with no atom moved and the spins started along c. All the others leave it out.", "Plain r²SCAN's moments in the antiferromagnetic metals that we tested were about right where the measured ones are large, but 1 to 2 μB too high where those are about 2 μB or less. Plain r²SCAN also gives moments, small or large, to many metals that have no magnetic order."], "caution": "Some of these results are doubtful; see the notes after them.", "values": {"magnetic_order": "antiferromagnetic", "kind_of_order_is_decided_in_this_method": true, "net_moment_μB_per_formula_unit": 0.0, "site_moments_μB": {"Co": [2.35, -2.35]}, "with_spin_orbit": {"sizes_of_spin_moments_μB": {"Co": 2.34}}, "without_it_on_the_same_k_points": {"sizes_of_spin_moments_μB": {"Co": 2.35}}, "list_of_orders": [{"order": "the ground state's order (spins opposed in all of the Co–Co pairs at 3.91 Å and all at 15.69 Å)", "energy_meV_per_magnetic_atom": -14.2}, {"order": "spins opposed in half of the Co–Co pairs at 3.91 Å and all at 15.69 Å", "energy_meV_per_magnetic_atom": -7.4}, {"order": "spins opposed in half of the Co–Co pairs at 3.91 Å and none at 15.69 Å", "energy_meV_per_magnetic_atom": -7.0}, {"order": "spins opposed in all of the Co–Co pairs at 3.91 Å and none at 15.69 Å", "energy_meV_per_magnetic_atom": -4.0}, {"order": "parallel spins", "energy_meV_per_magnetic_atom": 0}]}, "structure": {"cell": {"a": 3.908, "c": 15.688}, "sites": [["Mg", "1a", 0, 0, 0], ["Mg", "2g", 0, 0, 0.2513], ["Co", "1b", 0, 0, 0.5], ["Pt", "1c", 0.5, 0.5, 0], ["Pt", "1d", 0.5, 0.5, 0.5], ["Pt", "2h", 0.5, 0.5, 0.2522], ["Pt", "4i", 0, 0.5, 0.1259], ["Pt", "4i", 0, 0.5, 0.3788]], "relaxed_in": "r²SCAN", "starting_structure": "a calculated one from the Alexandria database"}, "ground_state": {"method": "r²SCAN", "program": "dft", "energy_above_hull_meV_per_atom": 0}, "notes_on_the_results": {"notes": ["By their coarse meshes of k-points, the list's energies can be several meV off.", "Spins are opposed in all of the Co–Co pairs at 3.91 Å and in none at 5.53 Å. The spins form alternating (111) layers, 2.7 Å apart.", "This is the lowest state found from seven collinear starts. The list's distances and energies, per Co, are from rougher runs with fewer k-points, on the structure relaxed from parallel spins. With the full k-points, and relaxed only where that promised a gain, this state lies 28 meV per Co below parallel spins. Relaxing this order promised next to no gain, so its structure is the one to which the parallel start relaxed. The list leaves out further states, from −3.2 up."]}}